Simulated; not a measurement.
{"subject": "Diffusion of Li along the coincidence interface of Cu(111) with bcc Ta(110)", "series": ["Solutes and the host's own atoms diffusing along the coincidence interface of Cu(111) with bcc Ta(110), in which the moving element changes", "Diffusion of Li along interfaces of Cu (fcc), in which the liner or cap changes"], "method": "Plane-wave PAW r²SCAN, at a cutoff of 450 eV, with no spin–orbit coupling, zero-point energy, tunnelling or entropy. The periodic cell has 138 sites and one defect, 8.8 Å from its images. Its size is fixed, as are the atoms at its second interface, 14.7 Å away through the Cu and 9.3 Å on the other side. The perfect crystal's cell has 108 sites, and meshes that are about as dense. A learned potential proposed the defect's forms and the hops between them, some of several atoms at once, from 4.5 Å into the Cu, where heights are negative, to 1.0 Å beyond the interface. The guest wasn't tried on the sites of the Ta or inside that, where it may lie lower. An optimiser of ours then relaxed on r²SCAN's forces the forms that might be lowest, and the forms and saddles of the lowest routes, aiming at 0.03 eV/Å, on 5 k-points and with a Gaussian smearing of 0.25 eV. Those runs had no spin. It passed by those of the host's hops that the potential, corrected by the case's DFT results, put about 0.3 eV or more under their route's top. For some lesser hop it found only a path that stays under the route's top, and no saddle. Hops in which atoms pass from site to site in a ring round the cell were left out. Each relaxed hop was traced from end to end, in steps that move no atom by more than about 1 Å, so a short one may have no points but its ends and its top. No frequencies were calculated. Each energy is a single point on 31 k-points, with a search for lower electronic states, extrapolated from a smearing of 0.15 eV. There the program solves a few k-points and interpolates to the rest, and the search's trials take a coarser mesh. The other methods are such single points on r²SCAN's deciding structures, on 31 k-points, scaled to their own volume of Cu: PBEsol (360 eV, lengths × 0.9964) and RPBE (360 eV, lengths × 1.0269). Lengths, charges and moments are r²SCAN's. A route is a chain of hops that carries Li on without end, at least partly along the named direction, and its migration barrier is its highest point over that defect's lowest form. A guest and its vacancy or extra atom travel together, within about half the cell's width, so routes on which they part are left out. Each activation energy counts from the lowest state in its own cell, so where the interface binds the mover it can have a higher one than the crystal and still carry more. An activation energy adds the cost of forming that defect from the lowest state of Li in the same cell, with the host's atoms taken from or given to the perfect crystal.", "known_errors": "In random cases without a gap, a second search, twice as hard and on another potential, changed the easiest direction's value by 0.03 eV on average (2% of the mean value), and by over 0.1 eV in 4 of 32, and the other direction's by 0.02 eV on average (1% of the mean value), and by over 0.1 eV in 3 of 32. In tests, mostly of metals' grain boundaries, a new search in a cell of about twice the area changed the easiest direction's value by 0.15 eV on average (8% of the mean value), and by over 0.1 eV in 7 of 12, and the other direction's by 0.13 eV on average (6% of the mean value), and by over 0.1 eV in 3 of 11. One ordered boundary or interface at 0 K isn't a real one, which is more disordered and has many routes.", "lab_check": "This sort missed its lab check, of activation energies along wires' interfaces. Differences between liners or caps were off by 0.39 eV, or 128% of their measured size. Real liners and caps are often amorphous, and ours are crystals.", "clean_interface": {"method": "r²SCAN", "surface_cells_of_wire_and_partner": [14, 10], "angle_between_their_shortest_lattice_vectors_deg": 10.2, "wire_strain_percent": 0, "partner_principal_strains_percent": [3.1, -2.7], "wire_thickness_A": 14.7, "partner_thickness_A": 9.2, "wire_atoms_in_a_full_layer": 14, "wire_atoms_added_at_the_interface": 0, "wires_outer_layers": [{"atoms": 14, "spacing_from_the_partners_first_layer_A": 2.31}], "pairs_across_the_interface": {"Cu-Ta": {"shortest_A": 2.53, "within_3.62_A": {"pairs_per_nm2": 58.1, "mean_A": 2.99}}}, "work_of_separation_J_m2": 3.49, "work_of_parting_one_layer_within_the_wire_J_m2": 3.08, "found_by": "learned potentials' searches over translations and the number of the wire's atoms, with the lowest forms relaxed in r²SCAN. The orientation and termination were chosen, and the interface was kept sharp."}, "doubts": ["Some of these results are doubtful; see the notes after them."], "in_the_perfect_crystal": [{"defect": "Li on a site", "searched": {"PET-MAD": {"starts": 5, "forms": 1}, "r²SCAN": {"forms": 1}}, "forms": [{"form": "A", "Li": {"neighbours_A": {"Cu": [2.54, 2.54, 2.54, 2.54, 2.54, 2.54, 2.54, 2.54, 2.54, 2.54, 2.54, 2.54]}, "next_atom_beyond_those_A": 3.56, "Voronoi_volume_A3": 11.6, "from_the_nearest_Cu_site_A": 0.0, "Bader_charge_e": 0.84}, "over_the_lowest_form_eV": {"r²SCAN": 0.0}}], "lowest_form_over_the_lowest_state_of_Li_here_eV": {"r²SCAN": 0.0, "PBEsol": 0.0, "RPBE": 0.0}}, {"defect": "Li in place of Cu, with one Cu vacancy", "searched": {"PET-MAD": {"starts": 20, "forms": 9, "paths": 26}, "r²SCAN": {"forms": 9, "paths": 2, "further_tops_looked_at": 8}}, "forms": [{"form": "A", "Li": {"neighbours_A": {"Cu": [2.5, 2.5, 2.5, 2.5, 2.53, 2.53, 2.59, 2.59, 2.59, 2.59, 2.65]}, "next_atom_beyond_those_A": 3.43, "Voronoi_volume_A3": 12.8, "from_the_nearest_Cu_site_A": 0.14, "Bader_charge_e": 0.84}, "emptiest_Cu_site_before_it_was_emptied": {"neighbours_A": {"Cu": [2.53, 2.53, 2.53, 2.53, 2.53, 2.53, 2.53, 2.53, 2.53, 2.53, 2.53, 2.53]}, "next_atom_beyond_those_A": 3.58, "Voronoi_volume_A3": 11.4}, "nearest_atom_to_that_site_now_A": 2.39, "Li_to_that_A": 2.39, "over_the_lowest_form_eV": {"r²SCAN": 0.0}}, {"form": "B", "Li": {"neighbours_A": {"Cu": [2.53, 2.53, 2.53, 2.53, 2.54, 2.54, 2.54, 2.54, 2.54, 2.54, 2.55, 2.56]}, "next_atom_beyond_those_A": 3.55, "Voronoi_volume_A3": 11.6, "from_the_nearest_Cu_site_A": 0.02, "Bader_charge_e": 0.84}, "emptiest_Cu_site_before_it_was_emptied": {"neighbours_A": {"Cu": [2.53, 2.53, 2.53, 2.53, 2.53, 2.53, 2.53, 2.53, 2.53, 2.53, 2.53, 2.53]}, "next_atom_beyond_those_A": 3.58, "Voronoi_volume_A3": 11.4}, "nearest_atom_to_that_site_now_A": 2.48, "Li_to_that_A": 5.04, "over_the_lowest_form_eV": {"r²SCAN": 0.02}}, {"form": "C", "Li": {"neighbours_A": {"Cu": [2.54, 2.54, 2.54, 2.54, 2.54, 2.54, 2.54, 2.54, 2.54, 2.54, 2.54, 2.54]}, "next_atom_beyond_those_A": 3.56, "Voronoi_volume_A3": 11.6, "from_the_nearest_Cu_site_A": 0.01, "Bader_charge_e": 0.84}, "emptiest_Cu_site_before_it_was_emptied": {"neighbours_A": {"Cu": [2.53, 2.53, 2.53, 2.53, 2.53, 2.53, 2.53, 2.53, 2.53, 2.53, 2.53, 2.53]}, "next_atom_beyond_those_A": 3.58, "Voronoi_volume_A3": 11.4}, "nearest_atom_to_that_site_now_A": 2.5, "Li_to_that_A": 6.19, "over_the_lowest_form_eV": {"r²SCAN": 0.04}}, {"form": "D", "Li": {"neighbours_A": {"Cu": [2.53, 2.53, 2.54, 2.54, 2.54, 2.54, 2.54, 2.54, 2.54, 2.55, 2.55, 2.55]}, "next_atom_beyond_those_A": 3.55, "Voronoi_volume_A3": 11.6, "from_the_nearest_Cu_site_A": 0.01, "Bader_charge_e": 0.84}, "emptiest_Cu_site_before_it_was_emptied": {"neighbours_A": {"Cu": [2.53, 2.53, 2.53, 2.53, 2.53, 2.53, 2.53, 2.53, 2.53, 2.53, 2.53, 2.53]}, "next_atom_beyond_those_A": 3.58, "Voronoi_volume_A3": 11.4}, "nearest_atom_to_that_site_now_A": 2.49, "Li_to_that_A": 4.37, "over_the_lowest_form_eV": {"r²SCAN": 0.04}}], "lowest_form_over_the_lowest_state_of_Li_here_eV": {"r²SCAN": 1.12, "PBEsol": 1.21, "RPBE": 0.97}, "main_hops": [{"hop": 1, "between_forms": ["A", "A"], "atoms_that_move_A": [["Li", 2.26]], "Li_at_the_top": {"neighbours_A": {"Cu": [2.33, 2.33, 2.33, 2.33, 2.76, 2.76, 2.77, 2.77]}, "next_atom_beyond_those_A": 3.29, "Voronoi_volume_A3": 14.5, "Bader_charge_e": 0.85}, "top_over_its_two_ends_eV": {"r²SCAN": [0.29, 0.29]}, "top_over_the_lowest_form_eV": {"r²SCAN": 0.29}}, {"hop": 2, "between_forms": ["A", "D"], "atoms_that_move_A": [["Cu", 2.46]], "Cu_at_the_top": {"neighbours_A": {"Cu": [2.33, 2.33, 2.33, 2.34, 2.7, 2.73, 2.73, 2.74]}, "next_atom_beyond_those_A": 3.2, "Voronoi_volume_A3": 14.3, "Bader_charge_e": 0.06}, "top_over_its_two_ends_eV": {"r²SCAN": [0.77, 0.73]}, "top_over_the_lowest_form_eV": {"r²SCAN": 0.77}}], "lowest_route_in_any_direction": {"hops_in_a_repeat": 7, "repeat_A": 2.53, "highest_hop": 2, "migration_barrier_eV": {"r²SCAN": 0.77, "PBEsol": 0.78, "RPBE": 0.66}}}, {"defect": "Li as an interstitial, or on a site beside an interstitial Cu atom", "not_calculated": "The learned potential put this defect's forms, and any routes that it found, over 1 eV above another's."}], "at_the_interface": [{"defect": "Li on a site", "searched": {"PET-MAD": {"starts": 44, "forms": 28}, "r²SCAN": {"forms": 17}}, "forms": [{"form": "A", "Li": {"height_A": -3.14, "neighbours_A": {"Cu": [2.51, 2.52, 2.52, 2.52, 2.54, 2.56, 2.57, 2.58, 2.61, 2.62, 2.66, 2.71]}, "next_atom_beyond_those_A": 3.42, "Voronoi_volume_A3": 12.1, "from_the_nearest_Cu_site_A": 0.04, "Bader_charge_e": 0.84}, "over_the_lowest_form_eV": {"r²SCAN": 0.0}}], "lowest_form_over_the_lowest_state_of_Li_here_eV": {"r²SCAN": 0.0, "PBEsol": 0.0, "RPBE": 0.0}}, {"defect": "Li in place of Cu, with one Cu vacancy", "searched": {"PET-MAD": {"starts": 292, "forms": 216, "paths": 500}, "r²SCAN": {"forms": 43, "paths": 17, "further_tops_looked_at": 21}}, "forms": [{"form": "A", "Li": {"height_A": -3.08, "neighbours_A": {"Cu": [2.42, 2.47, 2.52, 2.52, 2.57, 2.58, 2.6, 2.64, 2.66, 2.66, 2.68]}, "next_atom_beyond_those_A": 3.24, "Voronoi_volume_A3": 13.0, "from_the_nearest_Cu_site_A": 0.21, "Bader_charge_e": 0.85}, "emptiest_Cu_site_before_it_was_emptied": {"height_A": -1.41, "neighbours_A": {"Cu": [2.42, 2.44, 2.44, 2.45, 2.47, 2.48, 2.49, 2.5, 2.63], "Ta": [2.54]}, "next_atom_beyond_those_A": 3.35, "Voronoi_volume_A3": 11.9}, "nearest_atom_to_that_site_now_A": 2.12, "Li_to_that_A": 2.28, "over_the_lowest_form_eV": {"r²SCAN": 0.0}}, {"form": "B", "Li": {"height_A": -3.11, "neighbours_A": {"Cu": [2.45, 2.47, 2.5, 2.52, 2.55, 2.58, 2.6, 2.61, 2.63, 2.63, 2.66]}, "next_atom_beyond_those_A": 3.21, "Voronoi_volume_A3": 12.8, "from_the_nearest_Cu_site_A": 0.36, "Bader_charge_e": 0.84}, "emptiest_Cu_site_before_it_was_emptied": {"height_A": -1.41, "neighbours_A": {"Cu": [2.42, 2.44, 2.44, 2.45, 2.47, 2.48, 2.49, 2.5, 2.63], "Ta": [2.54]}, "next_atom_beyond_those_A": 3.35, "Voronoi_volume_A3": 11.9}, "nearest_atom_to_that_site_now_A": 2.09, "Li_to_that_A": 2.11, "over_the_lowest_form_eV": {"r²SCAN": 0.04}}, {"form": "C", "Li": {"height_A": -3.09, "neighbours_A": {"Cu": [2.5, 2.51, 2.51, 2.52, 2.54, 2.58, 2.6, 2.6, 2.62, 2.64, 2.66, 2.69]}, "next_atom_beyond_those_A": 3.44, "Voronoi_volume_A3": 12.1, "from_the_nearest_Cu_site_A": 0.07, "Bader_charge_e": 0.84}, "emptiest_Cu_site_before_it_was_emptied": {"height_A": -1.41, "neighbours_A": {"Cu": [2.41, 2.42, 2.43, 2.45, 2.46, 2.49, 2.5, 2.53, 2.62], "Ta": [2.53]}, "next_atom_beyond_those_A": 3.44, "Voronoi_volume_A3": 11.8}, "nearest_atom_to_that_site_now_A": 2.25, "Li_to_that_A": 4.37, "over_the_lowest_form_eV": {"r²SCAN": 0.08}}, {"form": "D", "Li": {"height_A": -3.25, "neighbours_A": {"Cu": [2.43, 2.47, 2.48, 2.51, 2.52, 2.52, 2.53, 2.54, 2.57, 2.59, 2.6]}, "next_atom_beyond_those_A": 3.5, "Voronoi_volume_A3": 12.2, "from_the_nearest_Cu_site_A": 0.2, "Bader_charge_e": 0.84}, "emptiest_Cu_site_before_it_was_emptied": {"height_A": -1.41, "neighbours_A": {"Cu": [2.42, 2.44, 2.44, 2.45, 2.47, 2.48, 2.49, 2.5, 2.63], "Ta": [2.54]}, "next_atom_beyond_those_A": 3.35, "Voronoi_volume_A3": 11.9}, "nearest_atom_to_that_site_now_A": 2.21, "Li_to_that_A": 2.27, "over_the_lowest_form_eV": {"r²SCAN": 0.09}}, {"form": "E", "Li": {"height_A": -1.43, "neighbours_A": {"Cu": [2.34, 2.36, 2.37, 2.45, 2.46, 2.47, 2.65, 2.67], "Ta": [2.58]}, "next_atom_beyond_those_A": 3.23, "Voronoi_volume_A3": 12.8, "from_the_nearest_Cu_site_A": 0.52, "Bader_charge_e": 0.83}, "emptiest_Cu_site_before_it_was_emptied": {"height_A": -1.25, "neighbours_A": {"Cu": [2.4, 2.48, 2.49, 2.49, 2.5, 2.5, 2.52, 2.53, 2.73], "Ta": [2.59]}, "next_atom_beyond_those_A": 3.11, "Voronoi_volume_A3": 12.5}, "nearest_atom_to_that_site_now_A": 2.06, "Li_to_that_A": 2.28, "over_the_lowest_form_eV": {"r²SCAN": 0.31}}], "lowest_form_over_the_lowest_state_of_Li_here_eV": {"r²SCAN": 0.41, "PBEsol": 0.49, "RPBE": 0.49}, "main_hops": [{"hop": 1, "between_forms": ["one that isn't listed", "one that isn't listed"], "atoms_that_move_A": [["Cu", 2.22]], "Cu_at_the_top": {"height_A": -2.23, "neighbours_A": {"Li": [2.26], "Cu": [2.35, 2.37, 2.39, 2.59, 2.65, 2.67, 2.87]}, "next_atom_beyond_those_A": 3.08, "Voronoi_volume_A3": 13.8, "Bader_charge_e": -0.09}, "top_over_the_lowest_form_eV": {"r²SCAN": 1.09}}, {"hop": 2, "between_forms": ["E", "D"], "atoms_that_move_A": [["Cu", 2.4], ["Li", 2.26]], "Li_at_the_top": {"height_A": -1.4, "neighbours_A": {"Cu": [2.31, 2.31, 2.36, 2.37, 2.43, 2.45, 2.51, 2.56], "Ta": [2.55]}, "next_atom_beyond_those_A": 3.31, "Voronoi_volume_A3": 11.7, "Bader_charge_e": 0.82}, "top_over_its_two_ends_eV": {"r²SCAN": [0.8, 1.02]}, "top_over_the_lowest_form_eV": {"r²SCAN": 1.11}}], "lowest_route_along_[-101]": {"hops_in_a_repeat": 18, "repeat_A": {"[-101]": 7.58, "[1-21]": 4.38}, "highest_hop": 2, "migration_barrier_eV": {"r²SCAN": 1.11, "PBEsol": 1.12, "RPBE": 0.99}}, "lowest_route_along_[1-21]": {"hops_in_a_repeat": 18, "repeat_A": {"[-101]": 7.58, "[1-21]": 4.38}, "highest_hop": 2, "migration_barrier_eV": {"r²SCAN": 1.11, "PBEsol": 1.12, "RPBE": 0.99}}}, {"defect": "Li as an interstitial, or on a site beside an interstitial Cu atom", "searched": {"PET-MAD": {"starts": 330, "forms": 109, "paths": 593}, "r²SCAN": {"forms": 12, "paths": 7, "further_tops_looked_at": 20}}, "forms": [{"form": "A", "Li": {"height_A": -1.69, "neighbours_A": {"Cu": [2.09, 2.19, 2.36, 2.37, 2.43, 2.49, 2.54, 2.63]}, "next_atom_beyond_those_A": 2.81, "Voronoi_volume_A3": 11.0, "from_the_nearest_Cu_site_A": 0.76, "Bader_charge_e": 0.82}, "Cu_atom_farthest_off_a_site": {"height_A": -0.01, "neighbours_A": {"Li": [2.09], "Cu": [2.29, 2.41, 2.72], "Ta": [2.4, 2.41, 2.57, 2.68]}, "next_atom_beyond_those_A": 3.01, "Voronoi_volume_A3": 12.2, "from_the_nearest_Cu_site_A": 1.34}, "Li_to_that_A": 2.09, "host_atoms_well_off_their_sites": 1, "over_the_lowest_form_eV": {"r²SCAN": 0.0}}, {"form": "B", "Li": {"height_A": -1.69, "neighbours_A": {"Cu": [2.09, 2.23, 2.25, 2.39, 2.43, 2.48, 2.5, 2.7, 2.7]}, "next_atom_beyond_those_A": 2.85, "Voronoi_volume_A3": 10.9, "from_the_nearest_Cu_site_A": 0.78, "Bader_charge_e": 0.82}, "Cu_atom_farthest_off_a_site": {"height_A": 0.01, "neighbours_A": {"Li": [2.09], "Cu": [2.28, 2.44, 2.66], "Ta": [2.39, 2.41, 2.61, 2.63]}, "next_atom_beyond_those_A": 3.17, "Voronoi_volume_A3": 12.2, "from_the_nearest_Cu_site_A": 1.33}, "Li_to_that_A": 2.09, "host_atoms_well_off_their_sites": 1, "over_the_lowest_form_eV": {"r²SCAN": 0.05}}, {"form": "C", "Li": {"height_A": -1.7, "neighbours_A": {"Cu": [2.03, 2.16, 2.16, 2.23, 2.33, 2.55, 2.6, 2.68, 2.7]}, "next_atom_beyond_those_A": 3.05, "Voronoi_volume_A3": 10.4, "from_the_nearest_Cu_site_A": 0.92, "Bader_charge_e": 0.81}, "Cu_atom_farthest_off_a_site": {"height_A": -0.39, "neighbours_A": {"Li": [2.03], "Cu": [2.24, 2.27, 2.51], "Ta": [2.49, 2.49, 2.63]}, "next_atom_beyond_those_A": 2.83, "Voronoi_volume_A3": 11.5, "from_the_nearest_Cu_site_A": 1.11}, "Li_to_that_A": 2.03, "host_atoms_well_off_their_sites": 1, "over_the_lowest_form_eV": {"r²SCAN": 0.45}}], "lowest_form_over_the_lowest_state_of_Li_here_eV": {"r²SCAN": 1.67, "PBEsol": 1.59, "RPBE": 1.14}, "main_hops": [{"hop": 1, "between_forms": ["A", "C"], "atoms_that_move_A": [["Li", 2.13], ["Cu", 1.33], ["Cu", 1.15]], "Li_at_the_top": {"height_A": -1.64, "neighbours_A": {"Cu": [2.03, 2.07, 2.13, 2.28]}, "next_atom_beyond_those_A": 2.57, "Voronoi_volume_A3": 11.1, "Bader_charge_e": 0.81}, "top_over_its_two_ends_eV": {"r²SCAN": [0.58, 0.13]}, "top_over_the_lowest_form_eV": {"r²SCAN": 0.58}}, {"hop": 2, "between_forms": ["B", "C"], "atoms_that_move_A": [["Li", 3.87], ["Cu", 1.47], ["Cu", 1.21]], "Li_at_the_top": {"height_A": -1.86, "neighbours_A": {"Cu": [2.04, 2.07, 2.12, 2.23, 2.31, 2.32, 2.35]}, "next_atom_beyond_those_A": 2.86, "Voronoi_volume_A3": 9.6, "Bader_charge_e": 0.8}, "top_over_its_two_ends_eV": {"r²SCAN": [0.56, 0.16]}, "top_over_the_lowest_form_eV": {"r²SCAN": 0.61}}], "lowest_route_along_[-101]": {"hops_in_a_repeat": 5, "repeat_A": {"[-101]": 7.58, "[1-21]": 4.38}, "highest_hop": 2, "migration_barrier_eV": {"r²SCAN": 0.61, "PBEsol": 0.69, "RPBE": 0.74}}, "lowest_route_along_[1-21]": {"hops_in_a_repeat": 5, "repeat_A": {"[-101]": 7.58, "[1-21]": 4.38}, "highest_hop": 2, "migration_barrier_eV": {"r²SCAN": 0.61, "PBEsol": 0.69, "RPBE": 0.74}}}], "result": {"in the perfect crystal": {"carried_in_r²SCAN_by": "Li in place of Cu, with one Cu vacancy", "activation_energy_eV": {"r²SCAN": 1.89, "PBEsol": 2.0, "RPBE": 1.63}}, "along [-101]": {"carried_in_r²SCAN_by": "Li in place of Cu, with one Cu vacancy", "activation_energy_eV": {"r²SCAN": 1.52, "PBEsol": 1.61, "RPBE": 1.48}}, "along [1-21]": {"carried_in_r²SCAN_by": "Li in place of Cu, with one Cu vacancy", "activation_energy_eV": {"r²SCAN": 1.52, "PBEsol": 1.61, "RPBE": 1.48}}, "segregation_energy_eV_negative_if_bound": {"r²SCAN": -0.01, "PBEsol": -0.01, "RPBE": -0.03}, "easiest_top_over_the_lowest_state_in_the_perfect_crystal_eV": {"r²SCAN": 1.51, "PBEsol": 1.6, "RPBE": 1.45}, "easiest_direction_less_the_perfect_crystal_eV": {"r²SCAN": -0.37, "PBEsol": -0.39, "RPBE": -0.15}, "agreement": "The methods agree on the sign. In r²SCAN, PBEsol and RPBE the activation energy is lower along the interface. They span 0.24 eV, or 62% of the largest.", "with_the_segregation_energy_counted": {"about": "That difference plus the segregation energy is the change in the activation energy of the flux of Li, while it's dilute and in equilibrium with the perfect crystal. A strongly bound one soon fills its sites, and then gains less.", "easiest_direction_less_the_perfect_crystal_eV": {"r²SCAN": -0.38, "PBEsol": -0.4, "RPBE": -0.17}, "agreement": "The methods agree on the sign. In r²SCAN, PBEsol and RPBE that flux has a lower activation energy along the interface. They span 0.23 eV, or 58% of the largest."}, "log10_rates": {"about": "The common logarithm of (kT/h) exp(−E/kT), per second, with that activation energy as E. The prefactor is assumed, and entropies and correlation are left out, so it may be off by a few powers of ten.", "at_100_C": {"easiest direction": {"r²SCAN": -7.6, "PBEsol": -8.9, "RPBE": -7.1, "spread": 1.8}, "perfect crystal": {"r²SCAN": -12.6, "PBEsol": -14.1, "RPBE": -9.1, "spread": 5.0}}, "at_400_C": {"easiest direction": {"r²SCAN": 1.8, "PBEsol": 1.1, "RPBE": 2.1, "spread": 1.0}, "perfect crystal": {"r²SCAN": -1.0, "PBEsol": -1.8, "RPBE": 0.9, "spread": 2.7}}}}, "structures": {"of": "Li in place of Cu, with one Cu vacancy, at the interface, relaxed in r²SCAN", "cell_A": [[7.5846, 4.379, 0.0], [-2.5282, 8.7579, 0.0], [0.9129, 1.7468, 23.9855]], "interface_at_z_A": 11.99, "symbols": "Ta Ta Ta Ta Ta Ta Ta Ta Ta Ta Cu Cu Cu Cu Cu Cu Cu Cu Cu Cu Cu Cu Cu Cu Ta Ta Ta Ta Ta Ta Ta Ta Ta Ta Ta Ta Ta Ta Ta Ta Ta Ta Ta Ta Ta Ta Ta Ta Ta Ta Ta Ta Ta Ta Cu Cu Cu Cu Cu Cu Cu Cu Cu Cu Cu Cu Cu Cu Cu Cu Cu Cu Cu Cu Cu Cu Cu Cu Cu Cu Cu Cu Cu Cu Cu Cu Cu Cu Cu Cu Cu Cu Cu Cu Cu Cu Cu Cu Cu Cu Cu Cu Cu Cu Cu Cu Cu Cu Cu Cu Cu Cu Cu Cu Cu Cu Cu Cu Cu Cu Cu Cu Cu Cu Cu Cu Cu Cu Cu Cu Cu Cu Cu Cu Cu Cu Li", "lowest_form_A": [[3.62, 4.77, 20.0], [0.04, 10.9, 20.0], [2.33, 9.19, 20.1], [1.36, 6.51, 20.11], [0.34, 3.87, 20.05], [6.9, 5.65, 20.02], [3.34, 11.82, 20.03], [-0.98, 8.27, 20.04], [5.62, 10.02, 20.08], [4.63, 7.39, 20.05], [4.9, 8.84, 22.41], [6.29, 11.15, 22.4], [5.03, 13.2, 22.3], [6.22, 6.82, 22.32], [1.11, 6.77, 22.62], [0.08, 9.01, 22.3], [1.11, 2.26, 22.24], [7.39, 9.02, 22.46], [2.48, 8.84, 22.6], [1.38, 11.19, 22.22], [2.27, 4.45, 22.22], [3.82, 10.99, 22.42], [5.09, 4.63, 22.24], [3.55, 6.62, 22.31], [6.25, 7.84, 13.11], [5.27, 5.17, 12.85], [5.04, 12.18, 13.17], [4.0, 9.55, 13.19], [2.96, 6.91, 13.18], [1.97, 4.28, 13.12], [0.94, 1.66, 13.08], [1.74, 11.26, 13.1], [0.72, 8.65, 13.17], [-0.29, 6.06, 13.17], [0.33, 3.86, 15.41], [6.87, 5.62, 15.34], [-0.94, 8.25, 15.45], [5.63, 10.0, 15.47], [4.62, 7.36, 15.43], [3.64, 4.74, 15.34], [0.06, 10.87, 15.39], [3.36, 11.76, 15.41], [2.36, 9.12, 15.47], [1.34, 6.49, 15.47], [1.97, 4.32, 17.72], [0.95, 1.7, 17.71], [0.7, 8.7, 17.77], [-0.3, 6.06, 17.79], [6.26, 7.82, 17.74], [5.24, 5.2, 17.69], [1.7, 11.33, 17.72], [5.0, 12.21, 17.74], [3.98, 9.59, 17.8], [2.98, 6.96, 17.77], [5.32, 6.44, 0.52], [-1.02, 4.26, 0.6], [5.36, 10.86, 0.46], [6.6, 4.26, 0.4], [1.53, 4.24, 0.52], [0.26, 6.48, 0.61], [-0.96, 8.7, 0.38], [0.26, 2.07, 0.42], [2.81, 6.42, 0.57], [1.54, 8.67, 0.51], [2.81, 2.12, 0.34], [4.08, 8.63, 0.53], [2.81, 10.84, 0.43], [4.07, 4.27, 0.41], [6.62, 5.75, 2.53], [0.28, 3.55, 2.57], [-1.02, 5.75, 2.61], [5.35, 12.33, 2.51], [2.83, 3.56, 2.52], [1.53, 5.74, 2.61], [0.26, 7.96, 2.58], [1.56, 1.39, 2.48], [4.08, 5.74, 2.58], [2.79, 7.94, 2.59], [1.54, 10.15, 2.52], [5.31, 7.92, 2.61], [4.06, 10.14, 2.54], [5.35, 3.57, 2.51], [1.53, 7.22, 4.66], [2.8, 9.42, 4.64], [4.09, 2.86, 4.6], [2.81, 5.04, 4.64], [5.3, 9.41, 4.66], [4.08, 11.61, 4.61], [5.35, 5.04, 4.61], [4.05, 7.22, 4.67], [-1.0, 7.22, 4.65], [0.3, 0.66, 4.59], [6.6, 7.23, 4.62], [0.28, 9.42, 4.62], [1.56, 2.85, 4.59], [0.26, 5.04, 4.64], [2.81, 6.51, 6.75], [4.04, 8.69, 6.76], [2.81, 10.88, 6.69], [4.09, 4.33, 6.68], [6.58, 8.71, 6.69], [5.32, 10.88, 6.74], [6.61, 4.32, 6.66], [5.33, 6.53, 6.69], [0.27, 6.51, 6.73], [-0.98, 8.69, 6.7], [0.3, 2.14, 6.63], [1.54, 8.7, 6.74], [2.81, 2.14, 6.67], [1.54, 4.34, 6.66], [5.35, 8.04, 8.78], [4.04, 10.14, 8.88], [2.84, 12.35, 8.72], [0.27, 3.62, 8.68], [-0.98, 5.83, 8.82], [5.31, 12.33, 8.8], [6.64, 5.78, 8.65], [1.55, 5.8, 8.8], [0.28, 8.01, 8.82], [1.5, 1.42, 8.72], [2.8, 7.97, 8.88], [1.52, 10.2, 8.77], [2.77, 3.66, 8.67], [6.63, 7.15, 10.68], [5.44, 9.59, 10.97], [3.82, 11.58, 10.95], [1.52, 2.94, 10.76], [0.31, 4.99, 10.84], [-1.03, 7.4, 10.92], [5.05, 13.75, 10.84], [2.92, 5.24, 10.9], [1.45, 7.2, 10.94], [0.11, 9.6, 10.83], [4.21, 7.47, 10.99], [2.55, 9.42, 10.98], [1.44, 11.85, 10.67], [4.19, 5.81, 8.91]], "top_of_the_easiest_route_A": [[3.62, 4.77, 20.0], [0.04, 10.9, 20.0], [2.33, 9.19, 20.1], [1.36, 6.51, 20.11], [0.34, 3.87, 20.05], [6.9, 5.65, 20.02], [3.34, 11.82, 20.03], [-0.98, 8.27, 20.04], [5.62, 10.02, 20.08], [4.63, 7.39, 20.05], [4.9, 8.84, 22.41], [6.29, 11.15, 22.4], [5.03, 13.2, 22.3], [6.22, 6.82, 22.32], [1.11, 6.77, 22.62], [0.08, 9.01, 22.3], [1.11, 2.26, 22.24], [7.39, 9.02, 22.46], [2.48, 8.84, 22.6], [1.38, 11.19, 22.22], [2.27, 4.45, 22.22], [3.82, 10.99, 22.42], [5.09, 4.63, 22.24], [3.55, 6.62, 22.31], [6.39, 7.7, 12.86], [5.33, 5.09, 13.13], [5.04, 12.06, 13.19], [4.05, 9.41, 13.17], [3.01, 6.84, 13.1], [2.01, 4.22, 13.07], [1.07, 1.58, 13.17], [1.83, 11.2, 13.16], [0.78, 8.59, 13.17], [-0.27, 5.97, 13.13], [0.36, 3.81, 15.36], [6.93, 5.57, 15.4], [-0.9, 8.18, 15.45], [5.68, 9.93, 15.44], [4.69, 7.31, 15.37], [3.65, 4.69, 15.38], [0.13, 10.82, 15.42], [3.41, 11.69, 15.46], [2.4, 9.05, 15.47], [1.38, 6.43, 15.44], [1.98, 4.31, 17.71], [0.97, 1.68, 17.72], [0.72, 8.66, 17.78], [-0.28, 6.03, 17.77], [6.28, 7.8, 17.72], [5.26, 5.19, 17.71], [1.72, 11.3, 17.73], [5.02, 12.18, 17.76], [4.01, 9.55, 17.78], [2.99, 6.93, 17.76], [5.29, 6.48, 0.52], [-1.06, 4.3, 0.59], [5.32, 10.91, 0.46], [6.56, 4.3, 0.41], [1.5, 4.28, 0.52], [0.22, 6.53, 0.59], [-1.0, 8.73, 0.38], [0.22, 2.11, 0.44], [2.79, 6.46, 0.58], [1.51, 8.71, 0.5], [2.78, 2.15, 0.34], [4.05, 8.67, 0.53], [2.78, 10.88, 0.42], [4.04, 4.31, 0.42], [6.55, 5.82, 2.56], [0.22, 3.62, 2.58], [-1.08, 5.83, 2.59], [5.28, 12.41, 2.52], [2.76, 3.63, 2.53], [1.47, 5.81, 2.59], [0.2, 8.03, 2.57], [1.5, 1.46, 2.5], [4.03, 5.81, 2.59], [2.74, 8.01, 2.58], [1.48, 10.22, 2.52], [5.26, 8.0, 2.61], [4.0, 10.22, 2.54], [5.28, 3.64, 2.52], [1.44, 7.33, 4.64], [2.7, 9.52, 4.62], [3.98, 2.95, 4.61], [2.73, 5.14, 4.61], [5.21, 9.54, 4.63], [3.98, 11.72, 4.62], [5.26, 5.15, 4.65], [3.98, 7.33, 4.66], [-1.09, 7.34, 4.64], [0.2, 0.76, 4.63], [6.51, 7.33, 4.64], [0.18, 9.52, 4.63], [1.47, 2.94, 4.61], [0.18, 5.15, 4.61], [2.7, 6.65, 6.68], [3.92, 8.85, 6.7], [2.67, 11.01, 6.68], [3.96, 4.46, 6.68], [6.46, 8.87, 6.65], [5.18, 11.04, 6.75], [6.48, 4.47, 6.75], [5.26, 6.67, 6.73], [0.15, 6.65, 6.69], [-1.13, 8.82, 6.74], [0.16, 2.27, 6.69], [1.42, 8.82, 6.72], [2.67, 2.25, 6.71], [1.44, 4.47, 6.62], [4.01, 6.01, 8.72], [5.18, 8.28, 8.71], [3.88, 10.33, 8.86], [2.61, 12.44, 8.71], [0.17, 3.85, 8.61], [-1.12, 6.01, 8.78], [5.1, 12.53, 8.89], [6.46, 6.64, 9.77], [1.43, 5.98, 8.72], [0.12, 8.15, 8.8], [1.26, 1.56, 8.78], [2.68, 8.12, 8.84], [1.36, 10.29, 8.8], [2.63, 3.78, 8.71], [5.33, 9.66, 10.91], [3.66, 11.62, 11.0], [1.12, 2.93, 10.82], [0.18, 5.09, 10.74], [-1.1, 7.43, 10.93], [5.0, 13.77, 11.05], [2.72, 5.29, 10.77], [1.37, 7.28, 10.88], [-0.01, 9.63, 10.86], [4.25, 7.42, 10.88], [2.51, 9.44, 10.99], [1.12, 11.79, 10.78], [5.06, 5.0, 10.6]]}, "notes_on_the_results": {"doubts": ["For Li in place of Cu, with one Cu vacancy, at the interface: at its highest point in either direction the two sides have sheared by 0.4 Å, which one defect couldn't do to a wide interface, so that barrier may depend on the cell's width."]}, "run_times": ["search for forms and paths on the learned potential PET-MAD, 33 runs (107 to 139 atoms): 2 to 1,648 s each on 8 vCPUs (AMD EPYC, Intel Xeon).", "search for forms and paths on the learned potential PET-MAD, 2 runs (137 to 139 atoms): 3,026 to 3,758 s each on 16 vCPUs (AMD EPYC, Intel Xeon).", "force constants on the learned potential PET-MAD, from which DFT's optimiser starts, 28 runs (137 to 139 atoms): 41 to 412 s each on 8 vCPUs (AMD EPYC, Intel Xeon).", "r²SCAN relaxations of forms, paths and saddles in the DFT code, 34 runs (137 to 139 atoms): 14 to 323 s each on one H100.", "r²SCAN single point, with a search for lower electronic states, in the DFT code, 20 runs (107 to 139 atoms): 32 to 69 s each on one H100.", "PBEsol stresses of the perfect crystal, for its lattice, in the DFT code (1 atoms): 4 s on 16 vCPUs (AMD EPYC).", "PBEsol single point, with a search for lower electronic states, in the DFT code, 9 runs (137 to 139 atoms): 26 to 32 s each on one H100.", "RPBE stresses of the perfect crystal, for its lattice, in the DFT code (1 atoms): 5 s on 16 vCPUs (AMD EPYC).", "RPBE single point, with a search for lower electronic states, in the DFT code, 9 runs (137 to 139 atoms): 29 to 50 s each on one H100.", "r²SCAN single point, with a search for lower electronic states, in the DFT code (138 atoms): 64 s on one H200.", "PBEsol single point, with a search for lower electronic states, in the DFT code (138 atoms): 25 s on one H200.", "RPBE single point, with a search for lower electronic states, in the DFT code (138 atoms): 27 s on one H200.", "r²SCAN relaxations of forms, paths and saddles in the DFT code, 10 runs (107 to 108 atoms): 175 to 416 s each on 8 vCPUs (AMD EPYC 9755).", "PBEsol single point, with a search for lower electronic states, in the DFT code, 5 runs (107 to 108 atoms): 311 to 696 s each on 8 vCPUs (AMD EPYC, AMD EPYC 9755).", "RPBE single point, with a search for lower electronic states, in the DFT code, 5 runs (107 to 108 atoms): 339 to 701 s each on 8 vCPUs (AMD EPYC, AMD EPYC 9755).", "r²SCAN single point, with a search for lower electronic states, in the DFT code (108 atoms): 371 s on 16 vCPUs (AMD EPYC)."]}